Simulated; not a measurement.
{"formula": "LaVN3", "space_group": "P1", "property": "band gap under pressure", "method": {"name": "r²SCAN, from cells of slightly less and more volume with the shape and atoms relaxed, at 0 K", "program": "dft", "known_error": "In our tests of r²SCAN on nine mostly stiff crystals without moments, the gap's dE/d ln V was on average 1.0 eV from the measured one and its dE/dP 7 meV per GPa, though a soft crystal's error per GPa can be many times that."}, "caution": "Some of these results are doubtful; see the notes after them.", "values": {"gap_slope_with_pressure_meV_per_GPa": 23.3, "gap_slope_with_log_volume_eV": -2.71, "least_direct_gap_slope_with_log_volume_eV": null, "hydrostatic_bulk_modulus_GPa": 116}, "structure": {"cell": {"a": 3.616, "b": 5.977, "c": 6.25, "alpha": 106.29, "beta": 96, "gamma": 91}, "sites": [["La", "1a", 0, 0, 0], ["La", "1a", 0.0647, 0.5448, 0.4575], ["V", "1a", 0.5254, 0.5002, 0.9764], ["V", "1a", 0.5897, 0.0312, 0.479], ["N", "1a", -0.0029, 0.4365, 0.036], ["N", "1a", 0.1209, 0.048, 0.6126], ["N", "1a", 0.4158, 0.1611, 0.7761], ["N", "1a", 0.5198, 0.6774, 0.8028], ["N", "1a", 0.5505, 0.7415, 0.2881], ["N", "1a", 0.5533, 0.2165, 0.3125]], "relaxed_in": "r²SCAN", "starting_structure": "a calculated one from the Materials Project"}, "ground_state": {"method": "r²SCAN", "program": "dft", "energy_above_hull_meV_per_atom": 52, "band_gap_eV": 0.88, "magnetic_order": "none"}, "notes_on_the_results": {"notes": ["With 2% less and more volume (steps of 0.02 in ln V), and the shape and atoms relaxed, the pressure changes by +2.42 and −2.23 GPa, which is a bulk modulus of 116 GPa. Each 1% of volume changes a by 0.16%, b by 0.48% and c by 0.58%, and the angles too.", "The r²SCAN gap changes by +54 meV when squeezed and by −55 meV when stretched, so dE/d ln V is −2.71 eV and dE/dP is 23.3 meV per GPa.", "The least direct gap changes by +19 meV when squeezed and by −29 meV when stretched. Those make no single slope. The squeezed side alone gives a dE/d ln V of −0.97 eV and the stretched side −1.43, and neither counts as a result.", "The remaining notes are on the crystal's structure and ground state.", "At its size, the gap in r²SCAN is typically 20 to 40% too narrow, by our tests, and can be under half the real one."]}, "run_times": {"this_property": ["r²SCAN relaxation in a fixed cell, 9 runs (10 atoms, 300 k-points): from 25 s (5 steps) to 47 s (7 steps) on 16 vCPUs (AMD EPYC), summing to 5.5 min.", "r²SCAN single point with band energies, 3 runs (10 atoms, 200 k-points): from 11 s (bands at 109 k-points) to 13 s (bands at 105 k-points) on 16 vCPUs (AMD EPYC), summing to 37 s.", "Together these used 98 vCPU-minutes."]}}